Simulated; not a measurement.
{"material": "amorphous SiO₂/largely crystalline HfO₂ with an oxide layer of 50% Bi and 50% Rb", "family": "dipole layers between amorphous silica and largely crystalline hafnia", "design": {"dopant": "Rb", "codopant": "Bi", "share": 50}, "added_cations_1e14_per_cm2": {"Bi": 3.63, "Rb": 3.63}, "method": "Learned potentials made this structure. NEP89 quenched the two films, and PET-MAD relaxed them, and then, with every mass set to 25 u, melted the middle of the stack at 5000 K, held it at 3200 K for 4.5 ps, cooled it to 1400 K in 9 ps and then to 100 K, and relaxed it. r²SCAN at 500 eV (PAW, Γ point, dipole correction) then relaxed it for up to 12 steps, towards 0.12 eV/Å. Atoms tagged 0 stayed where the potentials put them, and those tagged 2 moved as one body. The undoped stacks' and crystalline oxides' values were calculated beforehand in the DFT code, with the same PAW files. A threshold shift is the vacuum step of a blank, which is the same stack with a layer of HfO₂, less this stack's.", "check_against_measurements": "This method missed its check: for six elements, differences between mean shifts were 0.32 V off, where 0.25 was allowed and predicting no change gives 0.44. That supports a large change's direction, and not its size. The other quantities are unchecked. No measured shift was compared for Bi. No measured shift was compared for Rb.", "limits": "There is no silicon channel, gate metal or fixed charge, and the layer was put at the interface by hand. The potentials have no explicit long-range electrostatics. PET-MAD's energies favour large dipoles more than r²SCAN's do, so it probably exaggerates differences between layers. The slab's free faces can set its gap. The melt's height is fixed by an assumed volume for each oxide, which the added thickness mostly repeats.", "note": "This is one small glass. Its step scatters from glass to glass by 0.6 to 1.2 V, depending on the layer, so only the mean of many is a prediction. A state's shares are as the DFT code divides it among the atoms, and another division would give other shares.", "zero_of_the_shifts": "The blank only adds HfO₂ to HfO₂, which should shift nothing, yet its vacuum step lies 0.26 ± 0.05 V from that of the stack with no layer, for an unknown cause. So the zero of these shifts is unsure by about that much, and those from the blank were mostly more negative than the measured ones.", "threshold_shift_of_all_cells_V": {"mean": -1.422, "standard_error": 0.084, "cells": 125, "mean_from_the_stack_with_no_layer": -1.171}, "r2SCAN": {"vacuum_step_hafnia_less_silica_eV": 0.123, "slab_gap_eV": 2.471, "highest_filled_state_shares": {"Si": 0.01, "O": 0.82, "Hf": 0.04, "Rb": 0.0, "Bi": 0.13}, "lowest_empty_state_shares": {"Si": 0.04, "O": 0.44, "Hf": 0.0, "Rb": 0.04, "Bi": 0.48}, "threshold_shift_V": -1.495, "largest_force_left_eV_per_angstrom": 0.107, "dopants": {"Bi": {"effective_coordination_number": 3.53, "oxygen_bond_angstrom": 2.186, "share_of_its_oxygens_on_Si": 0.71, "share_of_its_oxygens_on_Hf": 0.36}, "Rb": {"effective_coordination_number": 5.23, "oxygen_bond_angstrom": 2.906, "share_of_its_oxygens_on_Si": 0.5, "share_of_its_oxygens_on_Hf": 0.7}}, "Si_O_Si_bridges": 40, "oxygens_on_one_Si": 16, "O_O_bonds": 0}, "structure_from_the_learned_potentials": {"cell_angstrom": [10.5, 10.5, 29.0], "elements": "Si Si Si O Si O Si O O O O Si Si Si Si O O Si O Si Si O O Si O Si O O Si O O Si O Si O Si Si O Si Si Si O O O O O O O O Si O O O O Si O O O O O O O O O O O O O O O O O O Hf Hf O O O O O O O O O Hf O O O O O O O O Hf O O O Hf O Hf O O Hf O Hf Hf Hf O O O Hf O O Hf Hf O O Hf O O Hf Hf O O O Hf Hf O O Hf Hf O Hf O O O O Hf Hf O O Hf O O O O Rb O O O Rb Rb O Bi Rb O Bi Bi Bi O", "tags": "1011110001110111010111011010011010000100011100000101010010010000010101112111121121112221222121112212112211222222221122221121211112112121121212211111111111111111", "positions_angstrom": [[4.486, 7.108, 13.294], [4.583, 10.281, 5.957], [4.254, 7.198, 10.141], [5.932, 1.549, 10.893], [0.123, 9.492, 14.005], [8.474, 4.006, 9.922], [7.96, 3.932, 8.343], [3.571, 0.845, 5.199], [2.392, 4.998, 7.461], [0.158, 3.077, 14.496], [5.726, 6.907, 9.5], [8.815, 8.073, 11.828], [2.43, 1.911, 5.716], [4.563, 1.834, 14.898], [5.06, 2.811, 10.353], [2.801, 0.62, 9.546], [4.439, 0.126, 7.56], [2.489, 3.433, 12.056], [9.932, 1.533, 7.216], [0.192, 2.079, 13.243], [2.505, 9.65, 10.168], [4.17, 6.931, 11.72], [4.771, 2.489, 8.738], [3.157, 9.836, 13.334], [3.174, 6.214, 9.494], [3.667, 1.329, 8.362], [3.766, 8.702, 9.789], [2.744, 3.464, 5.288], [8.448, 7.494, 6.514], [8.338, 6.608, 12.365], [9.922, 8.936, 15.309], [3.612, 7.319, 6.244], [9.645, 2.564, 12.042], [7.721, 10.218, 5.776], [0.664, 5.128, 5.595], [2.115, 6.365, 8.293], [6.062, 6.389, 7.983], [1.666, 2.071, 12.554], [2.249, 4.91, 5.836], [8.604, 1.15, 8.069], [9.87, 1.815, 5.612], [1.32, 4.304, 11.281], [1.082, 9.012, 9.545], [9.352, 7.866, 10.32], [9.361, 3.34, 5.274], [0.924, 1.578, 5.147], [7.606, 2.42, 7.884], [9.434, 7.773, 7.792], [8.337, 8.736, 5.474], [10.394, 7.885, 9.123], [4.711, 6.505, 7.122], [5.436, 2.936, 14.033], [7.852, 10.403, 7.388], [1.782, 9.407, 14.124], [9.651, 4.77, 6.018], [9.295, 4.494, 7.59], [0.675, 6.464, 8.988], [6.132, 10.405, 5.43], [3.072, 6.178, 5.188], [7.637, 9.183, 11.795], [4.128, 8.732, 5.658], [7.008, 7.414, 7.208], [8.808, 6.131, 5.684], [6.715, 4.896, 7.972], [2.352, 7.602, 7.254], [10.216, 0.559, 13.625], [8.712, 0.802, 5.032], [4.385, 8.738, 13.508], [2.51, 1.845, 7.343], [8.932, 0.921, 9.643], [10.114, 8.587, 12.71], [3.591, 2.855, 11.034], [8.545, 1.636, 23.894], [3.292, 6.758, 19.752], [8.308, 10.136, 19.775], [3.392, 2.905, 15.513], [5.462, 1.302, 16.12], [8.514, 3.387, 21.94], [1.985, 5.07, 19.978], [1.629, 3.264, 18.238], [0.86, 8.622, 23.968], [4.0, 0.146, 18.108], [3.987, 8.627, 20.283], [6.878, 0.468, 18.717], [4.669, 5.125, 22.424], [8.548, 8.629, 23.904], [8.512, 10.376, 21.948], [4.534, 6.595, 18.246], [5.789, 3.378, 22.128], [3.299, 1.629, 23.906], [8.517, 6.887, 21.938], [1.403, 10.097, 18.931], [0.544, 6.881, 22.139], [3.029, 3.341, 19.836], [4.481, 1.636, 20.247], [9.74, 5.158, 20.271], [3.3, 8.62, 23.894], [7.258, 6.878, 23.52], [9.393, 1.65, 20.199], [9.925, 5.133, 22.425], [9.511, 10.34, 18.2], [5.711, 4.962, 16.316], [7.253, 3.382, 23.52], [3.265, 6.858, 21.946], [8.546, 6.996, 19.812], [3.134, 10.452, 19.838], [9.925, 8.628, 22.437], [3.259, 10.382, 21.949], [3.26, 3.369, 21.94], [3.298, 5.116, 23.9], [9.925, 1.63, 22.432], [0.858, 1.631, 23.962], [0.855, 5.13, 23.958], [7.256, 10.38, 23.528], [5.586, 4.908, 18.366], [0.887, 5.024, 16.475], [0.537, 3.38, 22.142], [2.009, 10.376, 23.538], [6.109, 8.626, 23.952], [0.538, 10.378, 22.154], [8.4, 3.568, 19.718], [4.523, 4.652, 14.759], [6.104, 5.129, 23.95], [1.872, 1.676, 20.162], [8.545, 5.137, 23.891], [1.442, 3.134, 16.159], [5.369, 1.584, 18.213], [7.304, 5.424, 19.358], [6.791, 3.101, 18.629], [2.008, 6.872, 23.531], [0.576, 5.233, 18.494], [1.686, 7.082, 18.586], [4.668, 1.63, 22.43], [7.285, 8.428, 19.435], [6.106, 1.635, 23.953], [9.655, 3.489, 18.232], [9.626, 6.818, 18.098], [4.676, 8.624, 22.428], [0.42, 1.46, 18.719], [5.784, 10.379, 22.144], [9.722, 8.621, 20.364], [2.009, 3.376, 23.529], [5.79, 6.874, 22.129], [4.516, 5.01, 20.289], [5.761, 4.253, 10.64], [4.248, 3.373, 18.211], [8.46, 6.009, 15.759], [3.08, 4.288, 13.246], [3.614, 6.499, 14.496], [0.682, 1.421, 16.714], [8.406, 1.296, 16.101], [0.961, 6.111, 13.664], [2.611, 9.847, 11.786], [7.786, 0.796, 11.52], [5.635, 8.737, 17.102], [5.762, 5.987, 13.459], [10.484, 3.127, 10.152], [0.431, 8.69, 17.568], [7.15, 4.805, 12.132], [3.819, 0.682, 13.985]]}, "structure_after_r2SCAN": {"cell_angstrom": [10.5, 10.5, 29.0], "elements": "Si Si Si O Si O Si O O O O Si Si Si Si O O Si O Si Si O O Si O Si O O Si O O Si O Si O Si Si O Si Si Si O O O O O O O O Si O O O O Si O O O O O O O O O O O O O O O O O O Hf Hf O O O O O O O O O Hf O O O O O O O O Hf O O O Hf O Hf O O Hf O Hf Hf Hf O O O Hf O O Hf Hf O O Hf O O Hf Hf O O O Hf Hf O O Hf Hf O Hf O O O O Hf Hf O O Hf O O O O Rb O O O Rb Rb O Bi Rb O Bi Bi Bi O", "tags": "1011110001110111010111011010011010000100011100000101010010010000010101112111121121112221222121112212112211222222221122221121211112112121121212211111111111111111", "positions_angstrom": [[4.351, 6.974, 13.307], [4.583, 10.281, 5.957], [4.25, 7.171, 10.144], [5.907, 1.667, 10.955], [0.01, 9.348, 13.923], [8.445, 3.991, 9.912], [7.96, 3.932, 8.343], [3.571, 0.845, 5.199], [2.392, 4.998, 7.461], [0.041, 2.825, 14.403], [5.721, 6.912, 9.49], [8.707, 7.966, 11.776], [2.43, 1.911, 5.716], [4.277, 1.682, 14.856], [5.001, 2.865, 10.346], [2.81, 0.588, 9.534], [4.439, 0.126, 7.56], [2.343, 3.413, 11.953], [9.932, 1.533, 7.216], [0.098, 1.92, 13.098], [2.482, 9.611, 10.126], [4.166, 6.855, 11.71], [4.771, 2.489, 8.738], [3.017, 9.68, 13.291], [3.17, 6.193, 9.487], [3.667, 1.329, 8.362], [3.757, 8.669, 9.773], [2.744, 3.464, 5.288], [8.448, 7.494, 6.514], [8.135, 6.502, 12.19], [9.756, 8.959, 15.248], [3.612, 7.319, 6.244], [9.523, 2.472, 11.96], [7.721, 10.218, 5.776], [0.664, 5.128, 5.595], [2.115, 6.365, 8.293], [6.062, 6.389, 7.983], [1.537, 2.008, 12.338], [2.249, 4.91, 5.836], [8.604, 1.15, 8.069], [9.87, 1.815, 5.612], [1.174, 4.312, 11.219], [1.058, 9.008, 9.49], [9.317, 7.839, 10.288], [9.361, 3.34, 5.274], [0.924, 1.578, 5.147], [7.606, 2.42, 7.884], [9.434, 7.773, 7.792], [8.337, 8.736, 5.474], [10.382, 7.868, 9.121], [4.711, 6.505, 7.122], [5.217, 2.795, 14.082], [7.852, 10.403, 7.388], [1.651, 9.233, 14.064], [9.651, 4.77, 6.018], [9.295, 4.494, 7.59], [0.674, 6.456, 8.979], [6.132, 10.405, 5.43], [3.072, 6.178, 5.188], [7.58, 9.124, 11.768], [4.128, 8.732, 5.658], [7.008, 7.414, 7.208], [8.808, 6.131, 5.684], [6.715, 4.896, 7.972], [2.352, 7.602, 7.254], [10.15, 0.369, 13.346], [8.712, 0.802, 5.032], [4.249, 8.607, 13.519], [2.51, 1.845, 7.343], [8.909, 0.88, 9.631], [10.0, 8.334, 12.719], [3.496, 2.921, 10.939], [7.873, 1.132, 23.835], [2.614, 6.279, 19.721], [7.69, 9.641, 19.721], [3.06, 2.708, 15.409], [5.054, 1.022, 16.088], [7.842, 2.883, 21.881], [1.342, 4.589, 19.984], [0.992, 2.824, 18.26], [0.188, 8.118, 23.909], [3.412, -0.314, 18.013], [3.329, 8.142, 20.206], [6.267, 0.001, 18.694], [3.997, 4.62, 22.365], [7.876, 8.124, 23.845], [7.84, 9.871, 21.889], [3.813, 6.077, 18.194], [5.117, 2.873, 22.069], [2.627, 1.124, 23.847], [7.845, 6.382, 21.88], [0.812, 9.625, 18.73], [-0.128, 6.376, 22.08], [2.395, 2.848, 19.803], [3.834, 1.149, 20.176], [9.1, 4.643, 20.224], [2.628, 8.115, 23.835], [6.586, 6.373, 23.462], [8.774, 1.153, 20.134], [9.253, 4.628, 22.366], [8.883, 9.892, 18.115], [5.276, 4.667, 16.39], [6.581, 2.878, 23.461], [2.593, 6.354, 21.887], [7.887, 6.489, 19.742], [2.514, 9.966, 19.739], [9.253, 8.123, 22.378], [2.587, 9.877, 21.89], [2.588, 2.864, 21.882], [2.626, 4.611, 23.841], [9.253, 1.126, 22.374], [0.186, 1.126, 23.904], [0.183, 4.626, 23.899], [6.584, 9.875, 23.469], [4.945, 4.441, 18.408], [0.404, 4.574, 16.49], [-0.135, 2.876, 22.083], [1.337, 9.871, 23.479], [5.437, 8.121, 23.893], [-0.134, 9.873, 22.095], [7.765, 3.059, 19.69], [4.224, 4.485, 14.757], [5.432, 4.624, 23.891], [1.227, 1.155, 20.07], [7.873, 4.632, 23.832], [1.111, 2.753, 16.199], [4.78, 1.119, 18.165], [6.626, 4.912, 19.451], [6.157, 2.649, 18.591], [1.336, 6.368, 23.472], [-0.053, 4.763, 18.511], [0.984, 6.624, 18.603], [3.996, 1.125, 22.371], [6.667, 7.944, 19.324], [5.434, 1.131, 23.894], [9.003, 2.99, 18.177], [8.919, 6.198, 18.023], [4.004, 8.119, 22.369], [-0.208, 1.013, 18.617], [5.112, 9.874, 22.085], [9.091, 8.112, 20.269], [1.337, 2.872, 23.47], [5.118, 6.37, 22.07], [3.856, 4.513, 20.247], [5.675, 4.324, 10.615], [3.601, 2.902, 18.138], [8.027, 4.452, 15.971], [2.88, 4.22, 13.191], [3.417, 6.388, 14.477], [0.156, 1.102, 16.61], [7.924, 0.542, 15.871], [0.651, 5.904, 13.89], [2.505, 9.73, 11.74], [7.745, 0.746, 11.496], [4.983, 8.172, 17.033], [5.596, 5.837, 13.525], [10.417, 3.086, 10.094], [-0.261, 8.199, 17.534], [7.013, 4.733, 12.178], [3.612, 0.577, 13.849]]}, "run_times": ["melt and quench of 2 cells with the learned potential PET-MAD, 64 runs (160 atoms): 1,852 to 6,949 s each on 4 vCPUs (AMD EPYC, Intel Xeon).", "r²SCAN relaxation, 125 runs (160 atoms): 99 to 931 s each on 16 vCPUs (AMD EPYC, Intel Xeon).", "HSE06 single point, 3 runs (160 atoms): 389 to 431 s each on 16 vCPUs (AMD EPYC)."]}